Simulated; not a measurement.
{"formula": "CeTm3S6", "space_group": "P2_1/m", "property": "relaxed structure and formation energy", "method": {"name": "r²SCAN", "program": "our DFT code", "known_error": "On compounds of trivalent lanthanides with 4f in the core in our tests, it missed measured volumes by 1.5% and five formation enthalpies by 0.1 eV per atom on average."}, "notes": ["A learned potential took the relaxation's first steps, and DFT finished it. No distortion of lower symmetry was looked for, except any that an order of spins or orbitals brings, so the crystal may be unstable against one.", "The hull is built from a list of measured and predicted phases of these elements, in the same method. Most of those were relaxed by a learned potential and then loosely by DFT, which in a few left the potential's cell as it was.", "A label such as Tm1 counts that element's sites, in the structure's order.", "Our list of phases has no other structure of this formula, so none was compared.", "Tm is calculated as trivalent, with its 4f electrons held in the core, so their moment and levels are left out. Its PAW file is pslibrary's, regenerated with an added f projector that was set by agreement with VASP.", "Holding 4f in the core leaves false steps in formation energy from one lanthanide to the next. The energy above the hull mostly cancels these steps. r²SCAN leaves the 4f electron of trivalent Ce at the Fermi level, which can make an insulator a metal. A partly filled 4f shell has several states in r²SCAN, and a calculation can end in one that is up to 0.1 eV per atom above the lowest. A frozen 4f shell overstates the lanthanides' contraction. In our r²SCAN tests against measured cells, insulators' volumes were typically 2% too large with Pr or Nd and 1 to 2% too small with Dy to Tm, against 0.5% too large with Y, La or Lu. Tm's empty 4f level may really lie below the conduction band, and narrow the gap.", "Its gap is called direct or indirect in the zone of the magnetic cell, which is twice as large as the crystal's primitive cell and folds its bands.", "Beside the open 4f shell of trivalent Ce, Eu or Yb, the gap in r²SCAN usually opens at the 4f levels, and was 4 to 8 times too narrow in our tests on five oxides.", "r²SCAN can choose the wrong magnetic order, or give one to a crystal that really has none.", "The moment on Ce is the spin alone, without the orbital moment, which opposes the spin and is usually larger."], "caution": "Some of these results are doubtful; see the notes after them.", "values": {"formation_energy_eV_per_atom": -2.428, "energy_above_hull_meV_per_atom": 0, "band_gap_eV": 0.5, "gap_is_direct": true, "least_direct_gap_eV": 0.5, "density_g_per_cm3": 6.06, "volume_Å3_per_atom": 22.99, "magnetic_order_without_the_4f_moments_of_Tm": "antiferromagnetic", "kind_of_order_is_decided_in_this_method": false, "net_moment_without_the_4f_moments_of_Tm_μB_per_formula_unit": 0.0, "dimensions_of_bonding": 3, "is_polar": false, "nearest_neighbours_Å": {"Tm–S": 2.62, "Ce–S": 2.9}, "neighbours": {"Ce": "8 S at 2.90 to 3.04 Å", "Tm1 and Tm2": "6 S at 2.62 to 2.75 Å [TmS₆ octahedron, angles 83 to 99°]", "Tm3": "7 S at 2.65 to 2.89 Å", "S1": "2 Tm at 2.89 Å and 3 Ce (2 at 2.90 and 1 at 2.95 Å)", "S2 and S3": "4 Tm at 2.64 to 2.86 Å", "S4": "3 Tm (2 at 2.73 and 1 at 2.82 Å) and 2 Ce at 3.04 Å", "S5": "3 Tm (2 at 2.62 and 1 at 2.69 Å) and 1 Ce at 2.99 Å", "S6": "3 Tm (1 at 2.68 and 2 at 2.75 Å) and 2 Ce at 3.03 Å"}, "shortest_distances_of_other_pairs_Å": {"Ce–Tm": 3.95, "Ce–Ce": 3.95, "Tm–Tm": 3.95}, "lowest_mixture_of_other_formulas": [{"formula": "Tm2S3", "space_group": "Ia-3", "share_of_atoms": 0.5, "formation_energy_eV_per_atom": -2.407, "structure_is_from": "the Materials Project"}, {"formula": "CeTmS3", "space_group": "Cmcm", "share_of_atoms": 0.5, "formation_energy_eV_per_atom": -2.428, "structure_is_by_analogy": true}], "energy_above_that_mixture_meV_per_atom": -11}, "structure": {"cell": {"a": 10.968, "b": 3.95, "c": 11.221, "beta": 108.91}, "sites": [["Ce", "2e", 0.0502, 0.25, 0.1955], ["Tm", "2e", 0.1612, 0.25, 0.5875], ["Tm", "2e", 0.4436, 0.25, 0.3335], ["Tm", "2e", 0.6787, 0.25, 0.001], ["S", "2e", 0.1208, 0.25, 0.9636], ["S", "2e", 0.3931, 0.25, 0.5572], ["S", "2e", 0.478, 0.25, 0.1116], ["S", "2e", 0.7307, 0.25, 0.7704], ["S", "2e", 0.8018, 0.25, 0.2511], ["S", "2e", 0.9181, 0.25, 0.5914]], "relaxed_in": "r²SCAN", "before_relaxation": {"source": "a calculated one from the Materials Project", "space_group": "P2_1/m", "cell": {"a": 10.972, "b": 3.934, "c": 11.224, "beta": 108.72}, "sites": [["Ce", "2e", 0.0504, 0.25, 0.195], ["Tm", "2e", 0.161, 0.25, 0.5875], ["Tm", "2e", 0.4433, 0.25, 0.3336], ["Tm", "2e", 0.6789, 0.25, 0.0005], ["S", "2e", 0.1212, 0.25, 0.9648], ["S", "2e", 0.3931, 0.25, 0.5577], ["S", "2e", 0.4784, 0.25, 0.1121], ["S", "2e", 0.7311, 0.25, 0.7699], ["S", "2e", 0.8028, 0.25, 0.2503], ["S", "2e", 0.9179, 0.25, 0.5916]]}}, "notes_on_the_results": {"notes": ["One compound that might be among its lowest competing phases, CeTmS₃ (from the Materials Project, space group Pnma, with 60 atoms in its primitive cell), went uncalculated, so the energy above the hull may be too low.", "The formation energy is relative to fcc Ce, hcp Tm (taken without spin, though weak 5d moments would lower it by about 25 meV per atom) and orthorhombic S₈.", "The relaxed crystal is itself among the listed phases, one from the Materials Project, and the Materials Project or the COD lists a sample in its space group.", "The magnetic order is undecided, since the states that were compared may fill their orbitals differently."]}, "run_times": {"relaxation_and_ground_state": ["The learned potential PET-OMat, first guess at the structure, which DFT may not use (20 atoms): 9 s on 4 vCPUs (AMD EPYC).", "Our DFT code, r²SCAN single point (20 atoms, 24 k-points, spin-polarised): 60 s on 4 vCPUs (AMD EPYC).", "Our DFT code, r²SCAN single point, 15 runs: from 19 s (20 atoms, 90 k-points, light settings) to 9.3 min (40 atoms, 48 k-points, spin-polarised, light settings) on 16 vCPUs (AMD EPYC), summing to 31 min.", "Our DFT code, r²SCAN single point (40 atoms, 48 k-points, spin-polarised): 17 min on 32 vCPUs (AMD EPYC).", "Our DFT code, r²SCAN relaxation (20 atoms, 90 k-points, spin-polarised, 9 steps): 4.5 min on 16 vCPUs (AMD EPYC).", "Our DFT code, r²SCAN relaxation (40 atoms, 24 k-points, spin-polarised, 5 steps): 14 min on 32 vCPUs (AMD EPYC).", "Our DFT code, r²SCAN relaxation, with its SCF unconverged (40 atoms, 24 k-points, spin-polarised): 3.6 min on 16 vCPUs (AMD EPYC).", "Our DFT code, r²SCAN single point, with its SCF unconverged (40 atoms, 48 k-points, spin-polarised): 16 min on 16 vCPUs (AMD EPYC).", "Our DFT code, r²SCAN single point with band energies, with its SCF unconverged, 4 runs (40 atoms, 48 k-points, spin-polarised): from 10 min (bands at 117 k-points) to 22 min (bands at 29 k-points) on 16 vCPUs (AMD EPYC), summing to 64 min.", "Our DFT code, r²SCAN single point with band energies, 2 runs (40 atoms, 48 k-points, spin-polarised): 16 min (bands at 117 k-points) and 17 min (bands at 29 k-points) on 32 vCPUs (AMD EPYC).", "Together these used 66 vCPU-hours."]}}